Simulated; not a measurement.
{"formula": "Cs2RbCoF6", "space_group": "Immm", "property": "effective masses", "method": {"name": "r²SCAN+U without spin–orbit coupling or phonons, as the bare bands' conductivity masses, averaged over each edge's carriers at 300 K", "program": "The DFT code and BoltzTraP2 26.3.1"}, "notes": ["A carrier's mass is the harmonic mean over directions.", "The distance to the next band is the least at one k-point, among the states within 0.1 eV of the edge.", "The masses are averaged over magnetic domains.", "The moments are held in their order, which a real crystal may have lost at 300 K. Another order, even of nearly the same energy, can halve or double a heavy mass.", "Values are capped at 50 mₑ. A heavier mass is only rough, and the interpolation's noise can make it far too light.", "These masses can depend strongly on the U, and with the same U two codes differed by a quarter in one of our tests. Real carriers in such a crystal may hop as small polarons, which are left out.", "The remaining notes are on the crystal's structure and ground state.", "In our tests on five chlorides and bromides, the gap in r²SCAN with a U was up to 1.5 eV too narrow. We have tested no fluoride, whose gap may be several eV too narrow.", "r²SCAN+U can choose the wrong magnetic order, or give one to a crystal that really has none.", "With a U, an order of the d orbitals can distort a crystal far more than it really does."], "caution": "Some of these results are doubtful; see the notes after them.", "values": {"electron_mass_mₑ": "over 50", "electron_masses_by_direction_mₑ": {"along b": "over 50", "along c": "over 50", "along a": "over 50"}, "electron_density_of_states_mass_mₑ": 20, "effective_density_of_conduction_states_at_300_K_per_cm3": 2.3e+21, "distance_to_the_next_conduction_band_of_its_spin_eV": 0.19, "hole_mass_mₑ": "over 50", "hole_masses_by_direction_mₑ": {"along b": "over 50", "along a": "over 50", "along c": "over 50"}, "hole_density_of_states_mass_mₑ": 25, "effective_density_of_valence_states_at_300_K_per_cm3": 3.1e+21, "distance_to_the_next_valence_band_of_its_spin_eV": 0.04}, "structure": {"cell": {"a": 6.453, "b": 6.498, "c": 9.23}, "sites": [["Cs", "4i", 0, 0, 0.2504], ["Rb", "2b", 0, 0.5, 0.5], ["Co", "2d", 0.5, 0, 0.5], ["F", "4j", 0.5, 0, 0.2888], ["F", "8n", 0.2064, 0.2888, 0]], "relaxed_in": "r²SCAN+U (U = 2.3 eV on Co)", "starting_structure": "a calculated one from the Open Quantum Materials Database"}, "ground_state": {"method": "r²SCAN+U", "program": "dft", "energy_above_hull_meV_per_atom": 0, "magnetic_order": "antiferromagnetic"}, "notes_on_the_results": {"notes": ["Electrons: 64 mₑ along b, 230 along c and 480 along a, with a harmonic mean of 140. Their density-of-states mass, with all bands and valleys, is 20.2 mₑ. At the edge's own wavevector, the next band of its spin lies 0.24 eV higher. Among the states within 0.1 eV of the edge, that vertical distance falls to about 0.19 eV.", "Holes: 150 mₑ along b, 600 along a and 650 along c, with a harmonic mean of 310. Their density-of-states mass, with all bands and valleys, is 24.9 mₑ. At the edge's own wavevector, the next band of its spin lies 0.07 eV lower. Among the states within 0.1 eV of the edge, that vertical distance falls to about 0.04 eV.", "The magnetic cell is twice as large as the crystal's primitive cell. That folds the bands, so the next band can be the same one, brought from another wavevector.", "The remaining notes are on the crystal's structure and ground state.", "The crystal's structure is within 0.1 Å of space group Fm-3m.", "The crystal's relaxation began in space group Fm-3m with 10 atoms in the primitive cell, and didn't keep that symmetry."], "on_the_method": {"known_error": "We have no test on magnets or on bands as narrow as its electrons' and holes', whose masses depend strongly on the functional and the U, and whose real carriers often hop as small polarons."}}, "run_times": {"this_property": ["r²SCAN+U single point with band energies, 4 runs (20 atoms, 108 k-points, spin-polarised): from 11 s (bands at 40 k-points) to 2.1 min (bands at 320 k-points) on 16 vCPUs, summing to 4.7 min.", "BoltzTraP2, band interpolation and Boltzmann transport (20 atoms, 10 bands, 50 irreducible k-points): 5 s on 4 vCPUs (AMD EPYC).", "Together these used 75 vCPU-minutes."]}}